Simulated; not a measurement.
{"formula": "Ca2Pd5Zn5", "space_group": "Pmmm", "property": "electric field gradients and quadrupole couplings", "method": {"name": "r²SCAN", "program": "our DFT code", "known_error": "In our tests on 74 crystals, 83 quadrupole couplings of various elements lay typically 10% from the measured ones, and within 25% four times in five, though small ones can be far off."}, "notes": ["The gradients are for atoms at rest. Vzz is the tensor's principal value of largest size. A coupling is the size of eQVzz/h, for the isotope's tabulated quadrupole moment Q (Stone, IAEA, INDC(NDS)-0833, 2021). A site's number counts its element's sites in the structure's order."], "caution": "Some of these results are doubtful; see the notes after them.", "structure": {"cell": {"a": 4.242, "b": 5.274, "c": 9.299}, "sites": [["Ca", "1a", 0, 0, 0], ["Ca", "1g", 0, 0.5, 0.5], ["Pd", "1d", 0.5, 0, 0.5], ["Pd", "2q", 0, 0, 0.3163], ["Pd", "2r", 0, 0.5, 0.1655], ["Zn", "1f", 0.5, 0.5, 0], ["Zn", "4v", 0.5, 0.2505, 0.2534]], "relaxed_in": "r²SCAN", "starting_structure": "a calculated one from the Alexandria database"}, "values": {"sites": {"Ca1": {"Vzz_1e21_V_per_m2": 5.36, "asymmetry": 0.05, "isotope": "43Ca", "quadrupole_coupling_size_MHz": 5.29, "highest_NQR_line_MHz": 1.13}, "Ca2": {"Vzz_1e21_V_per_m2": 4.01, "asymmetry": 0.04, "isotope": "43Ca", "quadrupole_coupling_size_MHz": 3.96, "highest_NQR_line_MHz": 0.848}, "Pd1": {"Vzz_1e21_V_per_m2": 7.47, "asymmetry": 0.61, "isotope": "105Pd", "quadrupole_coupling_size_MHz": 119, "highest_NQR_line_MHz": 33.7}, "Pd2": {"Vzz_1e21_V_per_m2": 3.51, "asymmetry": 0.4, "isotope": "105Pd", "quadrupole_coupling_size_MHz": 56.1, "highest_NQR_line_MHz": 16.3}, "Pd3": {"Vzz_1e21_V_per_m2": null}, "Zn1": {"Vzz_1e21_V_per_m2": 7.05, "asymmetry": 0.39, "Vzz_axis": "along b", "isotope": "67Zn", "quadrupole_coupling_size_MHz": 20.8, "highest_NQR_line_MHz": 6.07}, "Zn2": {"Vzz_1e21_V_per_m2": 7.49, "asymmetry": 0.12, "Vzz_axis": "at 84° to its shortest bond (to Pd)", "isotope": "67Zn", "quadrupole_coupling_size_MHz": 22.1, "highest_NQR_line_MHz": 6.61}}}, "ground_state": {"method": "r²SCAN", "program": "our DFT code", "energy_above_hull_meV_per_atom": 5, "magnetic_order": "none"}, "notes_on_the_results": {"notes": ["In 10²¹ V/m², Vzz comes out as −1.1 (asymmetry 0.68) at Pd3. That isn't given as a value, since it changes much with the k-points.", "The gradient at Pd1 and Pd2 is what is left of large parts that cancel. In our repeats of gradients over 0.3 × 10²¹ V/m² that passed our other checks, our DFT code's and VASP's sizes differed by over a quarter at 3 of 36 sites of Pd and 12 of 55 of Pt.", "At Ca1, Ca2, Pd1 and Pd2, a coarser mesh of k-points may change the gradient by up to a quarter, or by 0.04 × 10²¹ V/m² where it is small."]}, "run_times": {"this_property": ["Our DFT code, r²SCAN single point with electric field gradients, 2 runs (12 atoms): 14 s (432 k-points) and 22 s (880 k-points) on 16 vCPUs (AMD EPYC)."]}}